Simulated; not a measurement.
{"formula": "Cs3CoO4", "space_group": "Pnma", "property": "relaxed structure and formation energy", "method": {"name": "r²SCAN+U (U = 2.3 eV on Co)", "program": "dft", "known_error": "On oxides and halides with a U in our tests, it missed measured formation enthalpies by 0.03 eV per atom and volumes by 1% on average. Its competing phases and elements may have used any of our builds. Put on one zero, their energies agreed within 0.13 meV per atom in nine of ten, but about one magnetic run in fifty ended in another state."}, "notes": ["A learned potential took the relaxation's first steps, and DFT finished it. No distortion of lower symmetry was looked for, except any that an order of spins or orbitals brings, so the crystal may be unstable against one.", "The hull is built from a list of measured and predicted phases of these elements, in the same method. Most of those were relaxed by a learned potential and then loosely by DFT, which in a few left the potential's cell as it was.", "The energies of the metals with a U, and of O₂, F₂ and Cl₂, each have a shift that is fitted to measured formation enthalpies.", "A label such as Cs1 counts that element's sites, in the structure's order.", "The formation energy is relative to bcc Cs, Co's fitted energy and O₂'s fitted energy.", "Our list of phases has no other structure of this formula, so none was compared.", "In our tests on oxides, the gap in r²SCAN with a U missed measured ones by 0.5 eV on average, and was about as often too wide as too narrow.", "r²SCAN+U can choose the wrong magnetic order, or give one to a crystal that really has none."], "caution": "Some of these results are doubtful; see the notes after them.", "values": {"formation_energy_eV_per_atom": -1.333, "energy_above_hull_meV_per_atom": 37, "band_gap_eV": 1.01, "gap_is_direct": false, "least_direct_gap_eV": 1.03, "density_g_per_cm3": 4.87, "volume_Å3_per_atom": 22.21, "magnetic_order": "ferromagnetic", "kind_of_order_is_decided_in_this_method": false, "net_moment_μB_per_formula_unit": 4.0, "dimensions_of_bonding": 3, "is_polar": false, "nearest_neighbours_Å": {"Co–O": 1.73, "Cs–O": 2.94}, "neighbours": {"Cs1": "7 O at 2.94 to 3.68 Å and 2 Cs at 3.69 Å [2 more O at 3.80 Å]", "Cs2": "8 O at 2.96 to 3.58 Å and 1 Co at 3.51 Å", "Co": "4 O (2 at 1.73, 1 at 1.74 and 1 at 1.75 Å) [CoO₄ tetrahedron, angles 103 to 126°]", "O1": "1 Co at 1.74 Å and 6 Cs at 2.94 to 3.42 Å", "O2": "1 Co at 1.75 Å and 5 Cs (2 at 2.96, 1 at 3.00 and 2 at 3.08 Å)", "O3": "1 Co at 1.73 Å and 6 Cs at 3.02 to 3.68 Å"}, "lowest_mixture_of_other_formulas": [{"formula": "Cs6Co2O7", "space_group": "P2_1/c", "share_of_atoms": 0.625, "formation_energy_eV_per_atom": -1.422, "structure_is_from": "the Materials Project"}, {"formula": "Cs2CoO3", "space_group": "Cmce", "share_of_atoms": 0.25, "formation_energy_eV_per_atom": -1.397, "structure_is_from": "the Materials Project"}, {"formula": "CsO2", "space_group": "C2/c", "share_of_atoms": 0.125, "formation_energy_eV_per_atom": -1.056, "structure_is_from": "our own calculations"}], "energy_above_that_mixture_meV_per_atom": 37}, "structure": {"cell": {"a": 8.242, "b": 10.219, "c": 8.441}, "sites": [["Cs", "4c", 0.1861, 0.25, 0.0675], ["Cs", "8d", 0.0239, 0.5373, 0.2791], ["Co", "4c", 0.2308, 0.25, 0.5092], ["O", "4c", 0.0428, 0.25, 0.4156], ["O", "4c", 0.2402, 0.25, 0.7159], ["O", "8d", 0.189, 0.5987, 0.9604]], "relaxed_in": "r²SCAN+U (U = 2.3 eV on Co)", "before_relaxation": {"source": "a calculated one from the Alexandria database", "space_group": "Pnma", "cell": {"a": 8.368, "b": 10.452, "c": 8.488}, "sites": [["Cs", "4c", 0.1893, 0.25, 0.0752], ["Cs", "8d", 0.0263, 0.5401, 0.2762], ["Co", "4c", 0.2295, 0.25, 0.5103], ["O", "4c", 0.0429, 0.25, 0.4177], ["O", "4c", 0.2369, 0.25, 0.7176], ["O", "8d", 0.189, 0.602, 0.9596]]}}, "notes_on_the_results": {"notes": ["The lowest orders that were compared lie within 1 meV per magnetic atom of each other, so in this method the crystal would order only below about 10 K, if at all, unless other pairs of spins couple more strongly.", "The relaxed crystal is itself among the listed phases, one from Alexandria.", "The magnetic order is undecided, since the lowest states are too close to rank with confidence.", "Occupations of the d shells' natural orbitals, out of 1 for each spin, with U = 2.3 eV on Co: Co, majority 0.99 × 4, 0.71 and minority 0.51, 0.48, 0.47, 0.41, 0.40.", "The electrons with a U may settle in several states, and this is the lowest that a search found in this cell.", "The band gap is indirect, from Γ to the zone-boundary point k = (0.5, 0, 0.5). Both edges of the gap belong to the majority spin. The least direct gap within one spin lies at Γ. Here k is in the reciprocal axes of the conventional cell."]}, "run_times": {"relaxation_and_ground_state": ["The learned potential PET-OMat, first guess at the structure, which DFT may not use (32 atoms): 15 s on 4 vCPUs (AMD EPYC).", "r²SCAN+U single point, 13 runs: from 8 s (32 atoms, 8 k-points, light settings) to 3.0 min (32 atoms, 72 k-points, spin-polarised) on 4 vCPUs, summing to 13 min.", "r²SCAN+U single point, 8 runs (spin-polarised): from 11 s to 27 s (both of those: 64 atoms, 9 k-points, light settings) on 16 vCPUs, summing to 2.3 min.", "r²SCAN+U single point (64 atoms, 9 k-points, spin-polarised, light settings): 4 s on one H100 GPU.", "r²SCAN+U search for the lowest filling of the orbitals, 2 runs (32 atoms, 4 k-points, spin-polarised, light settings): 56 s to 3.0 min each on 4 vCPUs (Intel Xeon).", "r²SCAN+U relaxation (32 atoms, 3×3×3 k-mesh, spin-polarised, 7 steps): 4.7 min on 4 vCPUs (Intel Xeon Platinum 8488C).", "r²SCAN+U relaxation (32 atoms, 3×3×3 k-mesh, 6 steps): 17 s on 16 vCPUs (Intel Xeon).", "r²SCAN+U single point with band energies, 2 runs (32 atoms, 72 k-points, spin-polarised): 4 s (bands at 20 k-points) and 4 s (bands at 40 k-points) on one H100 GPU.", "Together these used 2.1 vCPU-hours and 12 s of an H100."]}}